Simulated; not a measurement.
{"formula": "TiS2", "space_group": "P6_3/mmc", "property": "phonon spectrum", "method": {"name": "harmonic phonons by finite displacements in r²SCAN+rVV10", "program": "Our DFT code for the forces and phonopy 4.13 for the interpolation, with our own scripts for the force constants and sums", "known_error": "In our tests of r²SCAN, 11 of 136 crystals with a measured structure had an imaginary mode, and in 7 crystals whose lowest mode was at 20i to 73i cm⁻¹, VASP's lay within 9 cm⁻¹ of it."}, "notes": ["The force constants are from frozen waves at 8 distinct wavevectors, on a superlattice that is at least 13 Å across. The softest waves were calculated again with more k-points.", "The band gap in r²SCAN+rVV10 is too small for Born charges, so the LO–TO splitting is left out near Γ, and the top of each band of modes may be too low. So may the highest frequency, and any gap between the bands may be too wide or not be real.", "The zone's boundary is listed only where a wave doubles the cell.", "The dispersion's lines are in the reciprocal axes of the conventional cell, and run from Γ up to the wave that doubles the primitive cell. A point with * is interpolated, which is least sure for the lowest branches, and can make a real mode imaginary. Without the LO–TO splitting, its longitudinal modes may be too low at ζ = 0, and any interpolated point is less sure.", "A negative frequency is an imaginary one."], "caution": "Some of these results are doubtful; see the notes after them.", "structure": {"cell": {"a": 3.411, "c": 12.595}, "sites": [["Ti", "2a", 0, 0, 0], ["S", "4f", "1/3", "2/3", 0.1115]], "relaxed_in": "r²SCAN+rVV10", "starting_structure": "a calculated one from the Alexandria database"}, "values": {"has_imaginary_modes": true, "most_imaginary_frequency_cm-1": -34, "most_imaginary_at": "M", "highest_frequency_cm-1": 404, "optical_frequencies_at_gamma_cm-1": [-24, -24, 56, 135, 135, 142, 142, 247, 247, 248, 248, 333, 342, 377, 404], "frequencies_at_zone_boundary_cm-1": {"M": [-34, 13, 87, 93, 185, 187, 197, 213, 242, 243, 275, 288, 288, 291, 336, 338, 368, 387], "L": [-23, -23, 90, 90, 186, 186, 205, 205, 242, 242, 281, 281, 290, 290, 337, 337, 378, 378], "A": [-17, -17, -17, -17, 39, 39, 139, 139, 139, 139, 247, 247, 247, 247, 338, 338, 396, 396]}, "dispersion_cm-1": {"(ζ, 0, 0)": {"ζ = 0": [-24, -24, 0, 0, 0, 56, 135, 135, 142, 142, 247, 247, 248, 248, 333, 342, 377, 404], "ζ = 1/8*": [12, 56, 57, 59, 100, 104, 143, 150, 235, 244, 245, 248, 253, 255, 331, 341, 364, 389], "ζ = 1/4": [56, 75, 84, 86, 155, 159, 165, 170, 244, 246, 268, 271, 316, 323, 327, 341, 360, 382], "ζ = 3/8*": [53, 62, 87, 96, 170, 172, 190, 201, 246, 248, 280, 284, 288, 303, 323, 331, 384, 403], "ζ = 1/2": [-34, 13, 87, 93, 185, 187, 197, 213, 242, 243, 275, 288, 288, 291, 336, 338, 368, 387]}, "(ζ, ζ, 0)": {"ζ = 0": [-24, -24, 0, 0, 0, 56, 135, 135, 142, 142, 247, 247, 248, 248, 333, 342, 377, 404], "ζ = 1/6*": [65, 78, 114, 118, 179, 185, 204, 208, 242, 245, 271, 273, 317, 321, 325, 342, 351, 371], "ζ = 1/4": [80, 86, 167, 172, 212, 222, 239, 245, 250, 253, 272, 274, 312, 323, 325, 326, 347, 361], "ζ = 1/3*": [74, 81, 210, 210, 215, 215, 247, 247, 255, 255, 264, 264, 331, 332, 334, 334, 344, 344], "ζ = 1/2": [-34, 13, 87, 93, 185, 187, 197, 213, 242, 243, 275, 288, 288, 291, 336, 338, 368, 387]}, "(0, 0, ζ)": {"ζ = 0": [-24, -24, 0, 0, 0, 56, 135, 135, 142, 142, 247, 247, 248, 248, 333, 342, 377, 404], "ζ = 1/8*": [-23, -23, -5, -5, 11, 55, 135, 135, 142, 142, 247, 247, 248, 248, 334, 341, 379, 404], "ζ = 1/4*": [-22, -22, -9, -9, 21, 51, 136, 136, 141, 141, 247, 247, 248, 248, 335, 340, 384, 403], "ζ = 3/8*": [-20, -20, -13, -13, 31, 46, 137, 137, 140, 140, 247, 247, 248, 248, 336, 339, 391, 400], "ζ = 1/2": [-17, -17, -17, -17, 39, 39, 139, 139, 139, 139, 247, 247, 247, 247, 338, 338, 396, 396]}}, "density_of_states": {"bin_width_cm-1": 25, "percent_of_modes": [0, 2, 4, 10, 3, 3, 5, 7, 8, 13, 7, 9, 7, 11, 6, 4, 0], "percent_imaginary": 0.1}, "mean_frequency_cm-1": null, "zero_point_energy_meV_per_atom": null, "vibrational_entropy_J_per_K_mol_atoms": null, "isochoric_heat_capacity_J_per_K_mol_atoms": null}, "ground_state": {"method": "r²SCAN+rVV10", "program": "our DFT code", "energy_above_hull_meV_per_atom": 27, "magnetic_order": "none"}, "notes_on_the_results": {"notes": ["With so small a gap the electrons are smeared by 0.15 eV, as a metal's are, which can put some of them across it.", "There are imaginary modes at 4 of the 8 wavevectors that were calculated. The lowest calculated mode is 34i cm⁻¹ at M. It has 90% of its kinetic energy on Ti, and moves the atoms mostly perpendicular to c. Ti moves furthest. So the crystal would distort at 0 K, unless zero-point motion prevents it. Heat can make such a structure stable, which harmonic phonons can't show.", "The sums over the modes don't count as values, since they need every mode to be real. With every imaginary mode, which is 0.1% of all, taken as a real one of the same size, the sums over the zone give a mean frequency of 232 cm⁻¹, a zero-point energy of 43.1 meV per atom, and at 298 K an entropy of 26.9 and a heat capacity of 22.2 J/(K·mol of atoms).", "The remaining notes are on the crystal's structure and ground state.", "The crystal lies 27 meV per atom above another structure of this formula, one from the Materials Project in space group P-3m1.", "In r²SCAN+rVV10, a gap as narrow as this crystal's is often half the real one, or less."]}, "run_times": {"this_property": ["Our DFT code, r²SCAN+rVV10 single point, 2 runs (6 atoms): 12 s (1,024 k-points) and 21 s (2,400 k-points) on 4 vCPUs (AMD EPYC).", "Our DFT code, r²SCAN+rVV10 single point, 38 runs: from 19 s (6 atoms, 1,024 k-points) to 2.8 min (24 atoms, 256 k-points) on 16 vCPUs, summing to 50 min.", "phonopy, phonon spectrum and thermal properties from given force constants (6 atoms): 1 s on 4 vCPUs (Intel Xeon).", "phonopy, phonon density of states from given force constants (6 atoms): 2 s on 4 vCPUs (Intel Xeon).", "phonopy, phonon dispersion from given force constants (6 atoms): 2 s on 4 vCPUs (Intel Xeon).", "Together these used 13 vCPU-hours."]}}